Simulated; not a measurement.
{"formula": "GaAlAs2", "space_group": "P-4m2", "property": "a dopant's or impurity's charge states, levels and formation energy", "of": {"defect": "O on As's site"}, "series": ["Guests on As's site in GaAlAs2 (P-4m2)", "O on As's site in different crystals"], "results": {"r²SCAN": {"method": {"name": "r²SCAN supercell at one k-point, searched from several starting structures in PBEsol, corrected for its size, and set against HSE06's band edges, with the energies of the states that are stable or nearly so from a larger supercell of 96 atoms at four k-points", "program": "VASP 6.6.1 for the supercells and the alignment of the band edges, and our DFT code for the host's permittivities, gap in HSE06 and competing phases, with our own scripts for the search, the relaxations and the size correction", "known_error": "As it's run here, 16 levels of single donors were 0.12 eV from measured ones on average, or 39% of their mean depth. It gave no value for 4 more, which may be the harder ones. The tests of the method as it's run here weren't blind: the calculation, and our rules for which values count, were refined after results on those cases had been seen, though nothing was fitted to them. With earlier builds and no larger supercell, a blind test missed our pass mark on 20 donors, whose depths were 0.15 eV from measured ones on average (75% of the mean depth). Formation energies were checked only for 8 interstitial 3d metals in Si, and were 0.43 eV (16%) from measured ones on average, and mostly too low.", "formation_energies": "They are VASP's, all raised by 0.09 eV, which is our DFT code's difference from it on single points at a charge of +1, each with its own elements. That is because VASP's PAW files here are lighter."}, "values": {"host_band_gap_in_HSE06_eV": 1.85, "stable_charges": [1, -1], "transition_levels": [{"charges": "+1/-1", "above_valence_band_eV": 1.08, "below_conduction_band_eV": 0.77}], "formation_energy_with_fermi_level_at_valence_band_top_eV": {"+1": 1.96, "-1": 4.12, "-2": 6.3, "-3": 8.71}, "formation_energy_with_fermi_level_in_mid_gap_eV": 2.89, "growth_for_these_energies": {"favours_the_defect": "most", "chemical_potentials_from_elements_at_0_K_eV": {"O": -5.28, "As": -0.9}, "in_equilibrium_with": ["elemental Ga", "solid GaAs from the Materials Project", "solid AlAs from the Materials Project", "solid Al₂O₃ from the Materials Project"]}}, "bader_charges": {"method": "Bader's partition of r²SCAN's density in our DFT code, on VASP's structures and spins, in units of e. They are usually much smaller than formal charges.", "by_the_cell's_charge": {"+1": {"guest": -1.7, "atom_that_it_replaces": -1.45, "nearest_neighbours": [{"element": "Al", "count": 2, "mean_charge": 2.27, "in_the_perfect_crystal": 2.11}]}, "−1": {"guest": -1.72, "atom_that_it_replaces": -1.45, "nearest_neighbours": [{"element": "Al", "count": 2, "mean_charge": 2.27, "in_the_perfect_crystal": 2.11}]}}}, "second_code": {"method": "Our DFT code repeated the stable states in r²SCAN as single points on VASP's structures and spins, with its own PAW files and its own energies of the elements. It then searched each for a lower electronic state, with the spin free and the atoms held. The structures, the band edges, any change in a larger supercell and any hydrogen-like estimate are taken from the first calculation, so those aren't checked.", "levels_above_valence_band": {"(+1/−1)": {"VASP_eV": 1.08, "dft_eV": 1.08, "difference_as_percent_of_the_gap": 0.3}}, "formation_energy_from_the_elements_in_mid_gap": {"VASP_eV": -1.59, "dft_eV": -1.49, "difference_as_percent": 5.9}, "search_by_charge": {"+1": "It found no state more than 0.05 eV lower.", "−1": "It found no state more than 0.05 eV lower."}}, "g0w0": {"method": "Our DFT code ran G₀W₀ from r²SCAN, without spin–orbit coupling, on the host's own cell, with a k-mesh of 4×4×3, and on the defect's closed shells, with the supercell's 48 sites and one k-point. A closed shell's quasiparticle gives the level with the atoms held, and our own code corrects that for the cell's size, taking its charge as a point. VASP's energy of the relaxation that follows is added where an electron leaves, and subtracted where one arrives. A level that takes several electrons at once is the mean of its steps. These levels weren't converged in the cell's size or checked against measurements, and a d or f level can depend strongly on the functional from which G₀W₀ starts.", "host's_gap_eV": 2.04, "levels": {"(+1/−1)": {"r²SCAN's_level_as_percent_of_HSE06's_gap": 58, "G₀W₀'s_level_above_its_valence_band_eV": 1.2, "as_percent_of_its_gap": 58, "steps": [{"from_charge": 1, "to_charge": 0, "G₀W₀'s_level_with_the_atoms_held_eV": 1.72, "r²SCAN's_relaxation_energy_eV": 0.32, "change_in_a_larger_supercell_eV": 0.02}, {"from_charge": -1, "to_charge": 0, "r²SCAN's_relaxation_energy_eV": 0.73, "change_in_a_larger_supercell_eV": -0.04}]}}}}, "HSE06": {"method": {"name": "HSE06 supercell at one k-point, with the atoms relaxed from where r²SCAN left them after a search in PBEsol, and corrected for its size, with r²SCAN's changes of energy in a larger supercell of 96 atoms at four k-points", "program": "Our DFT code, after the semilocal runs in VASP 6.6.1, with our own scripts for the search, the relaxations and the size correction", "known_error": "As it's run here, 19 levels of single donors were 0.10 eV from measured ones on average, or 32% of their mean depth. It gave no value for 1 more, which may be the harder ones. The tests of the method as it's run here weren't blind: the calculation, and our rules for which values count, were refined after results on those cases had been seen, though nothing was fitted to them. With an earlier build of VASP, no larger supercell and the atoms held, a blind test missed our pass mark on 20 donors, whose depths were 0.13 eV from measured ones on average (59% of the mean depth)."}, "values": {"host_band_gap_eV": 1.85, "stable_charges": [1, -1], "transition_levels": [{"charges": "+1/-1", "below_conduction_band_eV": 0.72}]}}, "DD-RSH-CAM": {"method": {"name": "DD-RSH-CAM supercell at one k-point, with the atoms relaxed from where r²SCAN left them after a search in PBEsol, and corrected for its size, with r²SCAN's changes of energy in a larger supercell of 96 atoms at four k-points", "program": "Our DFT code, after the semilocal runs in VASP 6.6.1, with our own scripts for the search, the relaxations and the size correction", "known_error": "As it's run here, 20 levels of single donors were 0.15 eV from measured ones on average, or 50% of their mean depth, and mostly too deep. The tests of the method as it's run here weren't blind: the calculation, and our rules for which values count, were refined after results on those cases had been seen, though nothing was fitted to them. With an earlier build of VASP, no larger supercell and the atoms held, a blind test missed our pass mark on 17 donors, whose depths were 0.19 eV from measured ones on average (79% of the mean depth)."}, "values": {"host_band_gap_eV": 2.01, "stable_charges": [1, -1], "transition_levels": [{"charges": "+1/-1", "above_valence_band_eV": 1.11, "below_conduction_band_eV": 0.9}]}}}, "formation_energy_from_the_elements_in_mid_gap": {"about": "The guest comes from its element at 0 K, and any atom that it replaces returns to its own, so no compound limits their chemical potentials. The Fermi level is in the middle of HSE06's gap, and each method has its own lowest charge there. The elements have r²SCAN's structures and magnetic orders in each method, but for weak moments and moves worth under 0.05 eV, and any change that r²SCAN found in a larger supercell is added in each. Unless it's noted otherwise, the r²SCAN and rev-vdW-DF2 values are VASP's, shifted by our DFT code's difference from it on single points in r²SCAN. The HSE06 value comes from the same code and supercells as its levels, with no dispersion forces. The rev-vdW-DF2 value comes from single points in VASP on r²SCAN's structures and spins, at each charge within 0.5 eV of the lowest in r²SCAN. HSE06's and rev-vdW-DF2's formation energies haven't been checked against measurements. The charge in mid-gap is +1 in r²SCAN, +1 in HSE06, −1 in rev-vdW-DF2.", "r²SCAN": {"program": "VASP, shifted towards our DFT code", "charge": 1, "energy_eV": -1.49}, "HSE06": {"program": "our DFT code", "charge": 1, "energy_eV": -1.33, "by_charge_with_fermi_level_at_valence_band_top_eV": {"+1": -2.25, "−1": -0.01}}, "rev-vdW-DF2": {"program": "VASP, shifted towards our DFT code", "charge": -1, "energy_eV": -1.73}, "agreement": {"on_the_sign": "they agree", "spread_eV": 0.4, "spread_as_percent_of_the_mean_size": 26}}, "explaining_quantities": {"about": "These are for the first supercell, and the charges that came out stable, except those whose energy is only an estimate. Each functional relaxes from the last one's structure, and stops once it's predicted to gain under 8 meV more (16 in r²SCAN, after its first step), so distances may be a few hundredths of an Å off its own minimum, or still the last one's. One k-point can split bonds that should be equal, by as much as 6% for a soft centre in a narrow gap, and so a splitting of that size doesn't show a real distortion. A guest's move off its site may be false too. Orbitals are Kohn–Sham ones at the supercell's one k-point, which misses the band edges, and count from that functional's own valence-band top with no correction for the cell's charge, so they aren't transition levels. The nearest atoms needn't all be bonded.", "host_band_edges_on_r²SCAN's_structure_with_the_mean_potentials_aligned": {"r²SCAN": {"valence_band_top_eV": 0.0, "conduction_band_bottom_eV": 1.45}, "HSE06": {"valence_band_top_eV": -0.2, "conduction_band_bottom_eV": 1.65}}, "host_static_permittivity_in_r²SCAN_principal_values": [11.8, 11.8, 11.8], "r²SCAN": {"moments_and_shares": "within VASP's atomic spheres", "nearest_atoms_of_the_replaced_atom_Å": {"Al": [2.45, 2.45], "Ga": [2.46, 2.46]}, "by_charge": {"+1": {"nearest_atoms_Å": {"Al": [1.76, 1.76], "Ga": [3.27, 3.32]}, "guest_off_its_site_Å": 0.67, "largest_move_of_a_host_atom_Å": 0.42, "the_cell's_moment_μB": 0, "highest_filled_orbital": {"eV": -0.22, "percent_on_the_guest": 2}, "lowest_empty_orbital": {"eV": 1.46, "percent_on_the_guest": 5}}, "-1": {"nearest_atoms_Å": {"Al": [1.74, 1.75], "Ga": [2.92, 3.02]}, "guest_off_its_site_Å": 1.07, "largest_move_of_a_host_atom_Å": 0.63, "the_cell's_moment_μB": 0, "highest_filled_orbital": {"eV": -0.05, "percent_on_the_guest": 7}, "lowest_empty_orbital": {"eV": 1.74, "percent_on_the_guest": 2}}}}, "HSE06": {"moments_and_shares": "Hirshfeld's and Voronoi's, in our DFT code", "nearest_atoms_of_the_replaced_atom_Å": {"Al": [2.45, 2.45], "Ga": [2.46, 2.46]}, "by_charge": {"+1": {"nearest_atoms_Å": {"Al": [1.76, 1.76], "Ga": [3.29, 3.35]}, "guest_off_its_site_Å": 0.67, "largest_move_of_a_host_atom_Å": 0.45, "the_cell's_moment_μB": 0, "highest_filled_orbital": {"eV": -0.25, "percent_on_the_guest": 1}, "lowest_empty_orbital": {"eV": 1.89, "percent_on_the_guest": 7}}, "-1": {"nearest_atoms_Å": {"Al": [1.73, 1.74], "Ga": [2.94, 3.03]}, "guest_off_its_site_Å": 1.08, "largest_move_of_a_host_atom_Å": 0.63, "the_cell's_moment_μB": 0, "highest_filled_orbital": {"eV": -0.11, "percent_on_the_guest": 4}, "lowest_empty_orbital": {"eV": 2.15, "percent_on_the_guest": 2}}}}, "DD-RSH-CAM": {"moments_and_shares": "Hirshfeld's and Voronoi's, in our DFT code", "nearest_atoms_of_the_replaced_atom_Å": {"Al": [2.45, 2.45], "Ga": [2.46, 2.46]}, "by_charge": {"+1": {"nearest_atoms_Å": {"Al": [1.74, 1.75], "Ga": [3.26, 3.33]}, "guest_off_its_site_Å": 0.67, "largest_move_of_a_host_atom_Å": 0.42, "the_cell's_moment_μB": 0, "highest_filled_orbital": {"eV": -0.24, "percent_on_the_guest": 1}, "lowest_empty_orbital": {"eV": 1.93, "percent_on_the_guest": 7}}, "-1": {"nearest_atoms_Å": {"Al": [1.72, 1.73], "Ga": [2.93, 3.02]}, "guest_off_its_site_Å": 1.08, "largest_move_of_a_host_atom_Å": 0.63, "the_cell's_moment_μB": 0, "highest_filled_orbital": {"eV": -0.08, "percent_on_the_guest": 4}, "lowest_empty_orbital": {"eV": 2.32, "percent_on_the_guest": 2}}}}}, "structure": {"host": {"relaxed_in": "r²SCAN", "relaxed_by": "our DFT code", "cell": {"a": 4.014, "c": 5.669}, "sites": [["Ga", "1a", 0, 0, 0], ["Al", "1c", 0.5, 0.5, 0.5], ["As", "2g", 0, 0.5, 0.2507]], "starting_structure": "an ordered model of a disordered alloy, made by putting other elements into a structure from the Materials Project or the Crystallography Open Database and relaxing it with the learned potential PET-OMat"}, "defect_in_r²SCAN": {"supercell_vectors_Å": [[-4.014, -8.028, -5.669], [4.014, -8.028, 5.669], [-8.028, 4.014, 5.669]], "the_16_nearest_atoms_from_the_guest_by_charge_Å": {"+1": [["Al", 1.62, -0.01, 0.69], ["Al", -1.62, -0.01, 0.71], ["Ga", 0.01, 2.33, -2.29], ["Ga", 0.01, -2.38, -2.31], ["As", 1.97, 1.98, 2.14], ["As", 1.96, -2.01, 2.13], ["As", -1.97, -2.0, 2.14], ["As", -1.97, 1.97, 2.16], ["As", -3.79, -0.02, -0.62], ["As", 3.81, -0.03, -0.62], ["As", 0.01, 4.05, -0.62], ["Ga", 0.0, 2.02, 3.61], ["Ga", 0.0, -2.04, 3.6], ["As", -0.04, -4.09, -0.63], ["As", -2.04, 1.99, -3.52], ["As", 2.05, 1.98, -3.52]], "-1": [["Al", -1.67, -0.02, 0.49], ["Al", 1.68, -0.02, 0.48], ["Ga", 0.01, 1.34, -2.59], ["Ga", 0.0, -1.5, -2.61], ["As", 1.99, 2.02, 1.8], ["As", -2.02, 2.0, 1.84], ["As", -2.0, -2.05, 1.82], ["As", 2.01, -2.08, 1.78], ["Ga", -0.01, 2.02, 3.24], ["Ga", 0.02, -2.07, 3.21], ["As", 0.05, 3.68, -1.14], ["As", -3.77, -0.04, -1.01], ["As", 3.78, -0.03, -1.0], ["As", -0.02, -3.78, -1.13], ["Al", -1.91, 3.93, 0.35], ["Al", 2.05, 3.94, 0.29]]}}}, "notes": {"on all the methods": ["Charges from +1 to −3 were calculated, in a supercell of 48 atoms whose images lie 10.6 Å apart. There, at one mean-value k-point, away from Γ, VASP relaxed 68 defect structures with PBEsol, and then, with r²SCAN, the best at each charge that the defect held. A relaxation stops, often at its first step in the second functional, once it is predicted to gain under 4 meV more in the first or 8 meV in the second (16 after its first step), and that gain is counted. One that runs out of steps may have up to 50 meV left. The size correction (after Kumagai and Oba) uses a static permittivity of 11.8. Of the structures in PBEsol, 40 began from random distortions, at charges of +1, 0, −1 and −2. Where PBEsol left other forms near the best there, the lowest few were relaxed in r²SCAN too. Last, seven in PBEsol began from the best structure of a nearby charge. That stage found no clearly lower state that is counted. Since the first supercell's size can decide between close structures, one more of them, at a charge of +1, was relaxed in r²SCAN in a larger one too. No clearly lower state came of that.", "Only the nearest neighbours are listed, so longer bonds may be left out.", "Every value leaves out spin–orbit coupling, which in r²SCAN narrows the host's gap by 0.10 eV (7%).", "The host was relaxed with its symmetry kept. On a coarser k-mesh that both codes took, VASP's gap with the supercell's PAW files differs from our DFT code's in HSE06 by −0.003 eV (−0.2%), and in DD-RSH-CAM by −0.003 eV (−0.2%).", "DD-RSH-CAM's share of exact exchange comes from the electronic permittivity in r²SCAN, and wasn't made self-consistent. Fitted to the screening in the random-phase approximation on r²SCAN's bands, its inverse range is 1.20 Å⁻¹.", "The search can still miss a lower structure. In 91 settled defects of a random sample, twelve further random starting structures at each charge that they held lowered the least energy at some Fermi level by over 0.1 eV in 11, in r²SCAN's first supercell. The median of those falls was 0.4 eV (17% of the gap), and the largest 1.9 eV. Counting unstable charges too, 27 of 424 states fell by over 0.1 eV. This record's values include no such further random structures.", "To scale any error here, 0.1 eV is 5.4% of this crystal's gap in HSE06. The tests and other runs of ours that the methods' notes cite mostly used earlier builds of the programs."], "on r²SCAN": ["Aligned by the mean electrostatic potential, HSE06's valence-band top lies 0.20 eV below r²SCAN's, and its conduction-band bottom 0.19 eV above r²SCAN's, whose gap is 1.45 eV with the supercell's settings. Unless it is said below, a deep level stays put while those edges move, so its depth changes by that edge's shift.", "With r²SCAN, VASP also relaxed the states that are stable or nearly so in a larger supercell, of 96 atoms whose images lie 13.9 Å apart, and corrected them likewise. That changed their energies by +0.09 eV at +1, +0.12 eV at 0, +0.11 eV at 0 with the electron trapped and +0.07 eV at −1. In that cell they and the perfect crystal were last relaxed with four k-points in place of one, which by itself changed their energies by up to 0.03 eV, except that a state with a trapped or a widely spread carrier kept one, and takes that change from a state without it. The results include those changes, while the structures and the relaxation that follows a capture are the first cell's. Any other charge takes the change of the nearest one that was repeated without a trapped carrier. Counting from the valence-band top, the first cell alone gave (+1/−1) at 1.09 eV.", "The level (+1/−1) takes more than one electron at once (negative U), and there the charge 0 lies 0.14 eV higher with its electron self-trapped (and its self-interaction taken out).", "At a charge of +1, it has 2 Al at 1.76 Å, where As had 2 Al at 2.45 Å and 2 Ga at 2.46 Å (of which 2 Ga are now 3.27 to 3.32 Å away), and lies 0.7 Å off the site. At a charge of −1, it has 2 Al at 1.74 Å, where As had 2 Al at 2.45 Å and 2 Ga at 2.46 Å (of which 2 Ga are now 2.92 to 3.02 Å away), and lies 1.1 Å off the site.", "These energies put the crystal 4 meV per atom above its competing phases of other formulas, which is within the functional's error, so it is taken as level with them, which narrows the chemical potentials' range or fixes them.", "The following capture's numbers are only for information, and aren't settled, since one of its two states is never stable. At a charge of 0 the defect can capture a hole from the valence-band top, which frees 1.22 eV. The atoms then move, by 4.5 amu^½ Å in mass-weighted distance, and give 0.48 eV to phonons, so the emission peaks at 0.74 eV. Of that relaxation, 0.05 eV is the correction for the cell's size, mostly for the ions' polarisation beyond it. The motion and its forces are only those within the cell. By the forces that set off that motion, the phonons' mean energy is 23 meV, and so the Huang–Rhys factor is 21. That makes the band 0.25 eV wide at half its height in the cold, and 0.38 eV at 300 K. The two states' parabolas cross 0.29 eV up, which is the classical barrier to capture without light. Any error in HSE06's gap passes into these energies. This capture is at the level (+1/0), 1.22 eV above the valence-band top and 0.63 eV below the conduction-band bottom. That isn't among the levels above, since the state at a charge of 0 misses being stable by 0.14 eV where it comes nearest. In that state the electron traps itself. 37% of its orbital is on one Ga, with 16% in all on two As, 8% on one O and 6% on another Ga nearby. The first Ga's 3 bonds to As, of 2.40 Å, lengthen by 0.08 Å. The Ga moves 0.48 Å relative to those neighbours.", "With the Fermi level at the valence-band top, the formation energy is 3.18 eV at a charge of 0. By these runs that charge is never stable.", "O₂ is taken as no richer than at 1000 K and 1 bar, and all else is at 0 K.", "The size correction reaches 1.7 eV in the first supercell, so the energy at a charge of −3 is less sure.", "The chemical potentials rest on energies at 0 K in r²SCAN, by our DFT code, of the elements, the host and any competing phases, each relaxed within its symmetry and searched for lower magnetic states in small cells. Those phases were picked from lists of known and predicted crystals by earlier calculations and learned potentials' estimates, so one may have been missed. Unmeasured cells that seem to be only the host with a little of the guest weren't counted."], "on HSE06": ["Our DFT code then relaxed the perfect cell and six of the defect's structures in HSE06, on the same lattice. The perfect cell's atoms hardly moved. The valence-band top and the gap of 1.85 eV are HSE06's by our DFT code for the crystal's own cell, whose atoms were relaxed likewise, but on a k-mesh and with its symmetry kept. That hardly changed the gap.", "At each structure's end our DFT code searched for a lower electronic state, with the net spin free. The atoms were held in that search, so it can miss a state that is lower only once they have moved. For the states that count it found none more than 0.03 eV lower.", "With r²SCAN, VASP also relaxed the states that are stable or nearly so in a larger supercell, of 96 atoms whose images lie 13.9 Å apart, and corrected them likewise. That changed their energies by +0.09 eV at +1, +0.11 eV at 0 and +0.07 eV at −1. In that cell they and the perfect crystal were last relaxed with four k-points in place of one, which by itself changed their energies by up to 0.03 eV, except that a state with a trapped or a widely spread carrier kept one, and takes that change from a state without it. HSE06 wasn't run in that cell, and its energies at those charges are given the same changes. Any other charge takes the change of the nearest one that was repeated without a trapped carrier. Where its own electron is spread and not trapped, that state takes the change of the one without it.", "It takes more than one electron at once (negative U), and there the charge 0 lies 0.20 eV higher.", "Counting from the valence-band top, the study from r²SCAN's energies, in the same gap, has (+1/−1) at 1.08 eV.", "At a charge of +1, it has 2 Al at 1.76 Å, where As had 2 Al at 2.45 Å and 2 Ga at 2.46 Å (of which 2 Ga are now 3.29 to 3.35 Å away), and lies 0.7 Å off the site. At a charge of −1, it has 2 Al at 1.74 Å, where As had 2 Al at 2.45 Å and 2 Ga at 2.46 Å (of which 2 Ga are now 2.94 to 3.03 Å away), and lies 1.1 Å off the site.", "The defect's own relaxation in HSE06 gained 0.01 eV at +1, 0.01 eV at 0, 0.01 eV at −1, 0.01 eV at −2 and 0.03 eV at −3.", "The following capture's numbers are only for information, and aren't settled, since one of its two states isn't counted as stable. At a charge of 0 the defect can capture an electron from the conduction-band bottom, which frees 0.93 eV. The atoms then move, by 9.7 amu^½ Å in mass-weighted distance, and give 0.86 eV to phonons, so the emission peaks at 0.06 eV. Of that relaxation, 0.05 eV is the correction for the cell's size, mostly for the ions' polarisation beyond it. The motion and its forces are only those within the cell. By the forces that set off that motion, the phonons' mean energy is 17 meV, and so the Huang–Rhys factor is 51. That makes the band 0.29 eV wide at half its height in the cold, and 0.51 eV at 300 K. The two states' parabolas cross 0.00 eV up, which is the classical barrier to capture without light. Any error in HSE06's gap passes into these energies. This capture is at the level (0/−1), 0.92 eV above the valence-band top and 0.93 eV below the conduction-band bottom. That isn't among the levels above, since the state at a charge of 0 misses being stable by 0.20 eV where it comes nearest. In that state, with one unpaired electron and 36% of the atoms' spin on one Ga, it has 2 Al at 1.75 Å, where As had 2 Al at 2.45 Å and 2 Ga at 2.46 Å (of which 2 Ga are now 3.03 to 3.20 Å away), and lies 0.8 Å off the site."], "on DD-RSH-CAM": ["Our DFT code then relaxed the perfect cell and six of the defect's structures in DD-RSH-CAM, on the same lattice. The perfect cell's atoms moved by up to 0.01 Å, which gained 0.01 eV, and the defect's structures were given the same moves beforehand. The valence-band top and the gap of 2.01 eV are DD-RSH-CAM's by our DFT code for the crystal's own cell, whose atoms were relaxed likewise, but on a k-mesh and with its symmetry kept. That narrowed the gap by 0.01 eV. DD-RSH-CAM's share of exact exchange falls from 100% at short range to 10% at long range, which is the inverse of the crystal's electronic permittivity, and is half way between at 0.4 Å.", "At each structure's end our DFT code searched for a lower electronic state, with the net spin free. The atoms were held in that search, so it can miss a state that is lower only once they have moved. For the states that count it found none more than 0.03 eV lower.", "With r²SCAN, VASP also relaxed the states that are stable or nearly so in a larger supercell, of 96 atoms whose images lie 13.9 Å apart, and corrected them likewise. That changed their energies by +0.09 eV at +1, +0.11 eV at 0 and +0.07 eV at −1. In that cell they and the perfect crystal were last relaxed with four k-points in place of one, which by itself changed their energies by up to 0.03 eV, except that a state with a trapped or a widely spread carrier kept one, and takes that change from a state without it. DD-RSH-CAM wasn't run in that cell, and its energies at those charges are given the same changes. Any other charge takes the change of the nearest one that was repeated without a trapped carrier. Where its own electron is spread and not trapped, that state takes the change of the one without it.", "As the Fermi level rises through the gap, the defect's charge goes from +1 to −1. (+1/−1) lies 1.11 eV above the valence-band top and 0.90 eV below the conduction-band bottom. It takes more than one electron at once (negative U), and there the charge 0 lies 0.21 eV higher.", "Counting from the valence-band top, the study from r²SCAN's energies, in HSE06's gap of 1.8 eV, has (+1/−1) at 1.08 eV. That puts (+1/−1) 0.77 eV below HSE06's conduction-band bottom.", "At a charge of +1, it has 2 Al at 1.74 Å, where As had 2 Al at 2.45 Å and 2 Ga at 2.46 Å (of which 2 Ga are now 3.26 to 3.33 Å away), and lies 0.7 Å off the site. At a charge of −1, it has 2 Al at 1.72 Å, where As had 2 Al at 2.45 Å and 2 Ga at 2.46 Å (of which 2 Ga are now 2.93 to 3.02 Å away), and lies 1.1 Å off the site.", "The defect's own relaxation in DD-RSH-CAM gained 0.03 eV at +1, 0.04 eV at 0, 0.04 eV at −1, 0.04 eV at −2 and 0.06 eV at −3.", "The following capture's numbers are only for information, and aren't settled, since one of its two states isn't counted as stable. The atoms then move, by 9.0 amu^½ Å in mass-weighted distance, and give 0.84 eV to phonons, so the emission peaks at 0.28 eV. Of that relaxation, 0.05 eV is the correction for the cell's size, mostly for the ions' polarisation beyond it. The motion and its forces are only those within the cell. By the forces that set off that motion, the phonons' mean energy is 18 meV, and so the Huang–Rhys factor is 48. That makes the band 0.29 eV wide at half its height in the cold, and 0.50 eV at 300 K. The two states' parabolas cross 0.02 eV up, which is the classical barrier to capture without light. Any error in DD-RSH-CAM's gap passes into these energies. That isn't among the levels above, since the state at a charge of 0 misses being stable by 0.21 eV where it comes nearest. In that state, with one unpaired electron and 33% of the atoms' spin on one Ga, it has 2 Al at 1.73 Å, where As had 2 Al at 2.45 Å and 2 Ga at 2.46 Å (of which 2 Ga are now 3.01 to 3.14 Å away), and lies 0.8 Å off the site."]}, "run_times": ["HSE06 single point, with a search for lower states, in our DFT code, 2 runs (48 atoms): 407 to 595 s each on 8 vCPUs (Intel Xeon).", "HSE06 relaxation, with a search for lower states, in our DFT code, 8 runs (48 atoms): 196 to 2,060 s each on 8 vCPUs (AMD EPYC, Intel Xeon).", "HSE06 band edges of the host in our DFT code, 2 runs (4 atoms): 8 s each on 16 vCPUs (AMD EPYC).", "HSE06 relaxation of the host's own cell in our DFT code (4 atoms): 9 s on 8 vCPUs (AMD EPYC).", "DD-RSH-CAM single point, with a search for lower states, in our DFT code, 2 runs (48 atoms): 190 to 642 s each on 8 vCPUs (AMD EPYC).", "DD-RSH-CAM relaxation, with a search for lower states, in our DFT code, 8 runs (48 atoms): 606 to 2,936 s each on 8 vCPUs (AMD EPYC, Intel Xeon).", "DD-RSH-CAM band edges of the host in our DFT code, 2 runs (4 atoms): 10 s each on 16 vCPUs (AMD EPYC).", "DD-RSH-CAM relaxation of the host's own cell in our DFT code (4 atoms): 11 s on 8 vCPUs (AMD EPYC).", "HSE06 single point of a reference in our DFT code, 2 runs (2 atoms): 10 to 57 s each on 8 vCPUs (AMD EPYC).", "r²SCAN single point, with a search for lower states, in our DFT code, 3 runs (48 atoms): 56 to 117 s each on 8 vCPUs (AMD EPYC, Intel Xeon).", "r²SCAN single point of a reference in our DFT code, 2 runs (2 atoms): 6 to 9 s each on 8 vCPUs (AMD EPYC).", "G₀W₀ of the host in our DFT code (4 atoms): 8 s on 16 vCPUs (AMD EPYC).", "G₀W₀ of a doped supercell in our DFT code, 2 runs (48 atoms): 46 to 63 s each on 16 vCPUs (AMD EPYC)."]}